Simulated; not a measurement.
{"material": "amorphous Si₁₃In₁₀As₆S₇₁", "nominal_atomic_percent": {"As": 6.0, "In": 10.0, "S": 71.0, "Si": 13.0}, "how_its_cells_were_made": "A learned potential (a NEP) cooled 6 melts of about 100 atoms (starting temperature 1200 K) at 0.7 K/ps, under 0.3 GPa, and another, PET-MAD, annealed them. VASP, in r²SCAN+rVV10 without spin, then relaxed each glass's atoms and volume at 0 K. The melts were cooled under a load, which was chosen to bring six trial glasses near their measured densities. So fast a quench leaves more disorder than a real glass has, and the composition may really crystallise or unmix.", "cell": "Number 4 of 6. One cell's values scatter about the glass's.", "atoms_in_the_cell": {"As": 6, "In": 10, "S": 71, "Si": 13}, "structure": {"method": "A learned potential's quench, last relaxed in r²SCAN+rVV10 by our DFT code.", "cubic_cell_side_angstrom": 13.714, "positions_angstrom": {"As": [[6.89, 5.18, 11.98], [7.57, 2.06, 5.02], [13.21, 8.16, 4.66], [11.7, 12.11, 2.49], [0.93, 13.28, 6.65], [1.31, 1.93, 4.02]], "In": [[5.54, 4.89, 3.73], [1.14, 8.5, 0.86], [1.01, 2.83, 10.01], [11.97, 6.38, 2.26], [1.98, 5.17, 2.97], [10.16, 5.21, 10.9], [9.78, 4.57, 6.79], [5.64, 13.01, 3.73], [2.97, 5.48, 6.75], [3.94, 4.82, 10.24]], "S": [[5.06, 11.97, 0.23], [11.35, 0.6, 1.77], [2.0, 7.96, 12.27], [7.69, 0.09, 10.02], [2.78, 11.39, 7.89], [9.01, 0.08, 12.91], [12.75, 1.77, 4.41], [5.07, 1.29, 12.52], [13.46, 6.05, 0.31], [2.35, 7.71, 2.98], [0.55, 12.33, 4.64], [4.3, 1.02, 2.31], [4.24, 0.36, 5.71], [5.77, 7.32, 3.89], [7.15, 3.2, 3.13], [10.7, 0.13, 8.82], [2.4, 3.54, 12.05], [6.67, 3.69, 6.43], [5.14, 6.04, 7.93], [1.31, 11.37, 11.15], [5.7, 3.01, 9.61], [10.94, 8.31, 4.87], [8.46, 1.41, 11.44], [10.07, 3.96, 13.04], [0.27, 8.95, 9.28], [8.09, 6.48, 10.58], [5.2, 2.7, 7.68], [4.17, 5.35, 1.53], [0.95, 3.03, 2.12], [3.69, 8.59, 9.68], [5.31, 11.5, 10.38], [7.36, 11.88, 5.45], [1.85, 13.42, 3.45], [3.37, 4.07, 4.83], [10.24, 7.47, 13.52], [2.11, 0.3, 13.4], [1.81, 4.93, 8.89], [13.31, 11.96, 7.89], [4.98, 6.31, 11.84], [7.87, 13.67, 2.6], [5.63, 9.57, 7.26], [10.04, 11.04, 1.23], [10.9, 13.13, 12.49], [7.31, 5.95, 0.39], [8.72, 10.29, 2.56], [9.76, 2.6, 5.35], [12.17, 0.61, 13.66], [8.04, 10.43, 11.88], [1.87, 10.87, 1.12], [12.76, 8.81, 2.5], [2.51, 0.88, 9.92], [12.88, 2.58, 7.62], [4.36, 10.88, 3.56], [9.34, 10.84, 10.34], [13.42, 5.86, 4.28], [10.57, 9.4, 7.81], [12.58, 0.99, 6.26], [4.8, 8.79, 0.77], [12.46, 2.48, 10.92], [9.84, 5.31, 2.54], [9.66, 3.44, 9.11], [11.78, 5.99, 7.38], [2.63, 7.87, 6.39], [12.66, 9.32, 12.64], [10.66, 12.27, 4.42], [5.36, 0.57, 7.36], [10.28, 9.05, 9.82], [6.28, 9.78, 11.14], [8.74, 0.42, 8.28], [8.49, 6.67, 6.68], [12.32, 6.37, 10.76]], "Si": [[10.43, 7.48, 6.78], [3.03, 1.49, 11.9], [4.43, 10.36, 8.82], [12.19, 7.18, 12.69], [11.37, 2.16, 9.17], [4.27, 7.97, 7.71], [0.7, 9.31, 11.36], [4.38, 7.37, 2.29], [1.07, 10.91, 9.09], [4.13, 0.17, 0.41], [8.57, 12.11, 3.81], [3.94, 10.65, 1.52], [9.4, 5.56, 0.49]]}}, "density": {"method": "The volume that VASP's r²SCAN+rVV10 gave after the learned potential's quench.", "known_error": "It was about 4% under the measured density in 32 chalcogenide glasses and films.", "g_per_cm3": 2.73}, "thermal_conductivity": {"method": "Calculated by the harmonic theory of Allen and Feldman, in r²SCAN+rVV10 without spin, by our plane-wave PAW DFT code. That relaxed the cell's atoms again at its volume, to 0.003 eV/Å, and found its force constants by perturbation theory, at 300 eV and Γ. They were interpolated to 4×4×4 wavevectors. The long-ranged forces of the Born charges are left out in this cell, where the filled and empty levels at that k-point, which may be a defect's, lie within 0.5 eV, and the levels there are smeared by 0.05 eV. A mode's diffusivity sums its couplings to the others by the heat flux, and we gave that sum's delta function a Gaussian's standard deviation of 0.69 meV, which is four spacings of the lower half of the modes. The modes have Bose–Einstein statistics, and the structure is frozen at every temperature. Anharmonicity, the long free paths of sound waves, any electrons' heat and a film's interfaces are left out.", "known_error": "It usually reads low, and it failed its check on changes. For about 35 chalcogenide glasses and films at room temperature, it gave a median of about 0.75 of the measured value, and 0.6 to 1.15 for eight in ten. Most bulk selenides read about 0.7, as did Ge₂Sb₂Te₅, the best-measured film, while one laboratory's films and two Te-rich glasses mostly read high. It followed the changes among bulk Ge–Ga–Se glasses, but among like tellurides it did worse than assuming none. Other temperatures are unchecked, and many such glasses soften or crystallise below 600 K.", "at_300_k_w_per_m_k": 0.175, "along_x_y_and_z_at_300_k_w_per_m_k": [0.169, 0.167, 0.188], "by_temperature_w_per_m_k": {"100 K": 0.147, "150 K": 0.161, "200 K": 0.168, "250 K": 0.172, "300 K": 0.175, "400 K": 0.177, "500 K": 0.179, "600 K": 0.179}}, "run_times": ["r²SCAN+rVV10 relaxation, perturbation theory and Allen–Feldman sums in our DFT code (100 atoms): 509 s on 16 vCPUs (AMD EPYC)."]}